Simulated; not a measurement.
{"series": "Ions by the loss of X from CHIX2, in the gas", "what_changes": "the ligand X", "about": "These values are gathered from the members' own records, and the series may have further members that aren't given here. A pair of members is compared in the methods that have both. The methods disagree on it if two put it in opposite orders, each by more than any stated margin, and it's otherwise too close to tell if one is within that margin. Signs are counted likewise. A percentage is null where the mean size is within the margin. Agreement between methods doesn't show that they're right.", "quantities": [{"quantity": "the threshold at 0 K of dissociative attachment, with the electron on what is lost, in eV", "methods_and_checks": ["A threshold is the least energy that an electron has to bring for the parts at rest, with no barrier or resonance calculated, and a negative one means that the step gives out energy. Single points in PySCF, in a triple-zeta basis with diffuse functions (quadruple zeta for CCSD(T)), on ωB97X-D3(BJ) structures, with a shared spin–orbit shift and, unless the value is vertical, zero-point energy. A member may never have been made. Each ion has the lowest form that any start reached. Other isomers weren't searched for, and may lie lower. Thresholds of attachment aren't checked against measurements."], "members": [{"member": "e⁻ + CHF2I → CHFI + F⁻ (X = F)", "ωB97M-V": 1.66, "PBE0-D3(BJ)": 1.62, "r²SCAN-D4": 1.55, "B2GP-PLYP-D3(BJ)": 1.51, "CCSD(T)": 1.59}, {"member": "e⁻ + CHCl2I → CHClI + Cl⁻ (X = Cl)", "ωB97M-V": -0.43, "PBE0-D3(BJ)": -0.46, "r²SCAN-D4": -0.61, "B2GP-PLYP-D3(BJ)": -0.45, "CCSD(T)": -0.42}], "agreement": {"margin": 0.05, "all methods": {"on_each_member's_sign": {"agree": 2, "disagree": 0}, "on_each_pair's_order": {"agree": 1, "disagree": 0}}, "PBE0-D3(BJ) against ωB97M-V": {"on_each_member's_sign": {"agree": 2, "disagree": 0}, "on_each_pair's_order": {"agree": 1, "disagree": 0}, "mean_difference": -0.035, "mean_absolute_difference_as_percent_of_the_mean_size": 3.3, "mean_absolute_difference_in_changes_between_members_as_percent_of_their_mean_size": 0.5}, "r²SCAN-D4 against ωB97M-V": {"on_each_member's_sign": {"agree": 2, "disagree": 0}, "on_each_pair's_order": {"agree": 1, "disagree": 0}, "mean_difference": -0.145, "mean_absolute_difference_as_percent_of_the_mean_size": 13.9, "mean_absolute_difference_in_changes_between_members_as_percent_of_their_mean_size": 3.3}, "B2GP-PLYP-D3(BJ) against ωB97M-V": {"on_each_member's_sign": {"agree": 2, "disagree": 0}, "on_each_pair's_order": {"agree": 1, "disagree": 0}, "mean_difference": -0.085, "mean_absolute_difference_as_percent_of_the_mean_size": 8.1, "mean_absolute_difference_in_changes_between_members_as_percent_of_their_mean_size": 6.2}, "CCSD(T) against ωB97M-V": {"on_each_member's_sign": {"agree": 2, "disagree": 0}, "on_each_pair's_order": {"agree": 1, "disagree": 0}, "mean_difference": -0.03, "mean_absolute_difference_as_percent_of_the_mean_size": 3.8, "mean_absolute_difference_in_changes_between_members_as_percent_of_their_mean_size": 3.8}}}, {"quantity": "the threshold at 0 K of dissociative ionisation, in eV", "methods_and_checks": ["A threshold is the least energy that an electron has to bring for the parts at rest, with no barrier or resonance calculated, and a negative one means that the step gives out energy. Single points in PySCF, in a triple-zeta basis with diffuse functions (quadruple zeta for CCSD(T)), on ωB97X-D3(BJ) structures, with a shared spin–orbit shift and, unless the value is vertical, zero-point energy. A member may never have been made. Each ion has the lowest form that any start reached. Other isomers weren't searched for, and may lie lower. The check that follows covers only the members that are marked as within it. On 16 measured thresholds of dissociative ionisation (of halomethanes, three hydrides and three carbonyls), ωB97M-V is off by a mean of 0.25 eV (2.1%), which passes the limit of 3% that was set beforehand, as do its trends."], "members": [{"member": "e⁻ + CHF2I → CHFI⁺ + F + 2 e⁻ (X = F)", "note": "It's within the check.", "ωB97M-V": 13.06, "PBE0-D3(BJ)": 13.01, "r²SCAN-D4": 13.02, "B2GP-PLYP-D3(BJ)": 12.93, "CCSD(T)": 13.0}, {"member": "e⁻ + CHCl2I → CHClI⁺ + Cl + 2 e⁻ (X = Cl)", "note": "It's within the check.", "ωB97M-V": 11.15, "PBE0-D3(BJ)": 11.11, "r²SCAN-D4": 11.0, "B2GP-PLYP-D3(BJ)": 11.0, "CCSD(T)": 11.08}], "agreement": {"margin": 0.05, "all methods": {"on_each_member's_sign": {"agree": 2, "disagree": 0}, "on_each_pair's_order": {"agree": 1, "disagree": 0}}, "PBE0-D3(BJ) against ωB97M-V": {"on_each_member's_sign": {"agree": 2, "disagree": 0}, "on_each_pair's_order": {"agree": 1, "disagree": 0}, "mean_difference": -0.045, "mean_absolute_difference_as_percent_of_the_mean_size": 0.4, "mean_absolute_difference_in_changes_between_members_as_percent_of_their_mean_size": 0.5}, "r²SCAN-D4 against ωB97M-V": {"on_each_member's_sign": {"agree": 2, "disagree": 0}, "on_each_pair's_order": {"agree": 1, "disagree": 0}, "mean_difference": -0.095, "mean_absolute_difference_as_percent_of_the_mean_size": 0.8, "mean_absolute_difference_in_changes_between_members_as_percent_of_their_mean_size": 5.8}, "B2GP-PLYP-D3(BJ) against ωB97M-V": {"on_each_member's_sign": {"agree": 2, "disagree": 0}, "on_each_pair's_order": {"agree": 1, "disagree": 0}, "mean_difference": -0.14, "mean_absolute_difference_as_percent_of_the_mean_size": 1.2, "mean_absolute_difference_in_changes_between_members_as_percent_of_their_mean_size": 1.0}, "CCSD(T) against ωB97M-V": {"on_each_member's_sign": {"agree": 2, "disagree": 0}, "on_each_pair's_order": {"agree": 1, "disagree": 0}, "mean_difference": -0.065, "mean_absolute_difference_as_percent_of_the_mean_size": 0.5, "mean_absolute_difference_in_changes_between_members_as_percent_of_their_mean_size": 0.5}}}, {"quantity": "the threshold at 0 K of dissociative attachment, with the electron on what remains, in eV", "methods_and_checks": ["A threshold is the least energy that an electron has to bring for the parts at rest, with no barrier or resonance calculated, and a negative one means that the step gives out energy. Single points in PySCF, in a triple-zeta basis with diffuse functions (quadruple zeta for CCSD(T)), on ωB97X-D3(BJ) structures, with a shared spin–orbit shift and, unless the value is vertical, zero-point energy. A member may never have been made. Each ion has the lowest form that any start reached. Other isomers weren't searched for, and may lie lower. Thresholds of attachment aren't checked against measurements."], "members": [{"member": "e⁻ + CHF2I → CHFI⁻ + F (X = F)", "ωB97M-V": 3.41, "PBE0-D3(BJ)": 3.45, "r²SCAN-D4": 3.42, "B2GP-PLYP-D3(BJ)": 3.4, "CCSD(T)": 3.36}, {"member": "e⁻ + CHCl2I → CHClI⁻ + Cl (X = Cl)", "ωB97M-V": 1.5, "PBE0-D3(BJ)": 1.56, "r²SCAN-D4": 1.43, "B2GP-PLYP-D3(BJ)": 1.48, "CCSD(T)": 1.41}], "agreement": {"margin": 0.05, "all methods": {"on_each_member's_sign": {"agree": 2, "disagree": 0}, "on_each_pair's_order": {"agree": 1, "disagree": 0}}, "PBE0-D3(BJ) against ωB97M-V": {"on_each_member's_sign": {"agree": 2, "disagree": 0}, "on_each_pair's_order": {"agree": 1, "disagree": 0}, "mean_difference": 0.05, "mean_absolute_difference_as_percent_of_the_mean_size": 2.0, "mean_absolute_difference_in_changes_between_members_as_percent_of_their_mean_size": 1.0}, "r²SCAN-D4 against ωB97M-V": {"on_each_member's_sign": {"agree": 2, "disagree": 0}, "on_each_pair's_order": {"agree": 1, "disagree": 0}, "mean_difference": -0.03, "mean_absolute_difference_as_percent_of_the_mean_size": 1.6, "mean_absolute_difference_in_changes_between_members_as_percent_of_their_mean_size": 4.2}, "B2GP-PLYP-D3(BJ) against ωB97M-V": {"on_each_member's_sign": {"agree": 2, "disagree": 0}, "on_each_pair's_order": {"agree": 1, "disagree": 0}, "mean_difference": -0.015, "mean_absolute_difference_as_percent_of_the_mean_size": 0.6, "mean_absolute_difference_in_changes_between_members_as_percent_of_their_mean_size": 0.5}, "CCSD(T) against ωB97M-V": {"on_each_member's_sign": {"agree": 2, "disagree": 0}, "on_each_pair's_order": {"agree": 1, "disagree": 0}, "mean_difference": -0.07, "mean_absolute_difference_as_percent_of_the_mean_size": 2.9, "mean_absolute_difference_in_changes_between_members_as_percent_of_their_mean_size": 2.1}}}]}